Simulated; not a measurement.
{"formula": "CrTaTe4", "space_group": "C2/m", "property": "magnetic moments under pressure", "method": {"name": "r²SCAN+rVV10, from cells of slightly less and more volume with the shape and atoms relaxed, at 0 K", "program": "dft", "known_error": "In our tests of r²SCAN on three strongly magnetic metals, the net moment's fall with pressure was within 12% of the measured one in two of them, but three times too small in YFe₂, and in 29 crystals whose d ln m/d ln V was 1 or more, another meta-GGA found no magnetic order in half, and typically differed by a factor of two in the rest."}, "notes": ["Its molecules, chains or layers are only weakly bound to one another, so the modulus, and any slope per GPa, is rough.", "The values leave out spin–orbit coupling.", "The remaining notes are on the crystal's structure and ground state.", "r²SCAN+rVV10 can give a metal moments that are too large, or that the real one lacks, and can choose the wrong order."], "structure": {"cell": {"a": 14.995, "b": 3.773, "c": 6.525, "beta": 115.72}, "sites": [["Cr", "2a", 0, 0, 0], ["Ta", "2d", 0, 0.5, 0.5], ["Te", "4i", 0.1268, 0, 0.4518], ["Te", "4i", 0.376, 0, 0.0377]], "relaxed_in": "r²SCAN+rVV10", "starting_structure": "a calculated one from the Alexandria database"}, "values": {"log_moment_slope_with_log_volume": 0.27, "hydrostatic_bulk_modulus_GPa": 26.5}, "ground_state": {"method": "r²SCAN+rVV10", "program": "dft", "energy_above_hull_meV_per_atom": 18, "magnetic_order": "antiferromagnetic"}, "notes_on_the_results": {"notes": ["With 2% less and more volume (steps of 0.02 in ln V), and the shape and atoms relaxed, in the same magnetic order, the pressure changes by +0.58 and −0.48 GPa, which is a bulk modulus of 26.5 GPa. Each 1% of volume changes a by 0.60%, b by 0.15% and c by 0.16%, and the angles too.", "The integral of the spin density's size, which is 0.65 μB per atom, changes by −0.57% when squeezed and by +0.52% when stretched, so d ln m/d ln V is 0.27.", "The remaining notes are on the crystal's structure and ground state.", "Spin–orbit coupling takes the ground state's density of states at the Fermi level from 0.13 to 0.17 per eV per atom."]}, "run_times": {"this_property": ["r²SCAN+rVV10 relaxation in a fixed cell, 9 runs (12 atoms, 320 k-points, spin-polarised): from 45 s (1 step) to 95 s (4 steps) on 16 vCPUs (AMD EPYC), summing to 11 min."]}}